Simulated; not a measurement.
{"formula": "C18H18N2O6", "space_group": "P-1", "property": "relaxed structure and formation energy", "method": {"name": "r²SCAN+rVV10", "program": "dft", "known_error": "On molecular and organic crystals with hydrogen in our tests, none with a Hubbard U, it put 14 formation energies 0.1 eV per atom below their measured enthalpies, and made volumes 5% too small, on average. Its competing phases and elements may have used any of our builds. Put on one zero, their energies agreed within 0.13 meV per atom in nine of ten, but about one magnetic run in fifty ended in another state."}, "notes": ["The hull is built from a list of measured and predicted phases of these elements, in the same method. Most of those were relaxed by a learned potential and then loosely by DFT, which in a few left the potential's cell as it was.", "The formation energy leaves out zero-point energy, which matters with so much hydrogen.", "The cohesive energy is relative to free atoms, and not to free molecules.", "An organic compound can lie far above the hull and still keep, since its bonds change only over high barriers.", "The groups are judged by their atoms' distances, and leave out bonds to metals.", "A label such as C1 counts that element's sites, in the structure's order.", "The formation energy is relative to graphite, H₂ molecules, O₂ molecules and N₂ molecules.", "Our list of phases has no other structure of this formula, so none was compared.", "In a crystal of molecules, the gap in r²SCAN+rVV10 was typically 35 to 45% narrower than by G₀W₀ in our tests."], "values": {"formation_energy_eV_per_atom": -0.292, "energy_above_hull_meV_per_atom": 214, "cohesive_energy_eV_per_atom": 5.01, "band_gap_eV": 2.77, "gap_is_direct": true, "least_direct_gap_eV": 2.77, "density_g_per_cm3": 1.5, "volume_Å3_per_atom": 9.02, "magnetic_order": "none", "covalent_groups_of_non_metals_per_formula_unit": {"C7H7NO": 2, "C4H4O4": 1}, "dimensions_of_bonding": 0, "is_polar": false, "nearest_neighbours_Å": {"H–O": 1.07, "C–H": 1.08, "C–O": 1.22, "C–C": 1.33, "C–N": 1.33}, "neighbours": {"C1, C5 and C9": "1 H at 1.08 to 1.09 Å and 2 C at 1.33 to 1.48 Å (C–C–C 118 to 122°)", "C2 and C3": "1 H at 1.08 Å, 1 N at 1.33 to 1.34 Å and 1 C at 1.38 to 1.39 Å (N–C–C 122°)", "C4": "3 C (1 at 1.39, 1 at 1.40 and 1 at 1.50 Å)", "C6": "3 H at 1.09 Å and 1 C at 1.49 Å", "C7": "1 O at 1.22 Å and 2 C at 1.49 and 1.50 Å", "C8": "2 O at 1.22 and 1.31 Å (125° apart) and 1 C at 1.48 Å", "H1, H2, H3, H5, H6, H7, H8 and H9": "1 C at 1.08 to 1.09 Å", "H4": "1 O at 1.07 Å, facing 1 N at 1.49 Å (O–H···N 172°)", "O1": "1 H at 1.07 Å and 1 C at 1.31 Å", "O2 and O3": "1 C at 1.22 Å", "N": "2 C at 1.33 and 1.34 Å (119° apart)"}, "lowest_mixture_of_other_formulas": [{"formula": "C", "share_of_atoms": 0.409}, {"formula": "NH3·H2O", "space_group": "Pbca", "share_of_atoms": 0.318, "formation_energy_eV_per_atom": -0.675}, {"formula": "H2O", "space_group": "R-3", "share_of_atoms": 0.273, "formation_energy_eV_per_atom": -1.067, "structure_is_from": "the Materials Project"}], "energy_above_that_mixture_meV_per_atom": 214}, "measured": ["Measured at 294 K: a = 3.906 Å, b = 8.681 Å, c = 13.091 Å, α = 87.92°, β = 89.94° and γ = 83.14° (Xu et al., Acta Crystallographica E, 2009; COD 2222407). The relaxed volume is 9.9% smaller. In the measured cell, the relaxed fractional coordinates put every atom but H within 0.21 Å of its measured place, and every H within 0.37 Å. A measured place of H is often rough, above all where it was found with X-rays, which hardly see H and put it too near the atom that it is bonded to.", "Measured: volume 9.24 Å³/atom (120 K, diffraction).", "Measured: volume 9.24 Å³/atom (100 K, diffraction).", "Measured: volume 10.01 Å³/atom (294 K, diffraction)."], "structure": {"cell": {"a": 3.672, "b": 8.564, "c": 12.745, "alpha": 86.95, "beta": 89.36, "gamma": 82.51}, "sites": [["C", "2i", 0.0605, 0.2682, 0.2617], ["C", "2i", 0.0833, 0.4166, 0.7923], ["C", "2i", 0.14, 0.3831, 0.3273], ["C", "2i", 0.1055, 0.6841, 0.8348], ["C", "2i", 0.1738, 0.5234, 0.8624], ["C", "2i", 0.1508, 0.972, 0.8745], ["C", "2i", 0.2237, 0.8008, 0.9072], ["C", "2i", 0.3394, 0.841, 0.4173], ["C", "2i", 0.4205, 0.9346, 0.5069], ["H", "2i", 0.1276, 0.1444, 0.286], ["H", "2i", 0.1435, -0.0107, 0.1334], ["H", "2i", 0.1349, 0.2905, 0.8098], ["H", "2i", 0.1599, 0.6441, 0.3821], ["H", "2i", 0.2634, 0.3533, 0.4039], ["H", "2i", 0.3016, 0.4813, 0.9365], ["H", "2i", 0.2649, 0.042, 0.9316], ["H", "2i", 0.2692, 0.9951, 0.7969], ["H", "2i", 0.3468, 0.8929, 0.5852], ["O", "2i", 0.2224, 0.7076, 0.4483], ["O", "2i", 0.3771, 0.8854, 0.3254], ["O", "2i", 0.3837, 0.7535, 0.9885], ["N", "2i", 0.0669, 0.5369, 0.3011]], "relaxed_in": "r²SCAN+rVV10", "before_relaxation": {"source": "a measured one from the Crystallography Open Database", "space_group": "P-1", "cell": {"a": 3.906, "b": 8.681, "c": 13.091, "alpha": 87.92, "beta": 89.94, "gamma": 83.14}, "sites": [["C", "2i", 0.0109, 0.2772, 0.2647], ["C", "2i", 0.0832, 0.4178, 0.7899], ["C", "2i", 0.0981, 0.3912, 0.3276], ["C", "2i", 0.1342, 0.6786, 0.8295], ["C", "2i", 0.1807, 0.523, 0.8573], ["C", "2i", 0.1902, 0.9624, 0.8712], ["C", "2i", 0.2453, 0.7954, 0.9018], ["C", "2i", 0.3342, 0.8465, 0.4167], ["C", "2i", 0.4357, 0.9349, 0.5049], ["H", "2i", 0.0492, 0.173, 0.2855], ["H", "2i", 0.0526, 0.0039, 0.1336], ["H", "2i", 0.1122, 0.313, 0.8097], ["H", "2i", 0.165, 0.663, 0.385], ["H", "2i", 0.1952, 0.3609, 0.3911], ["H", "2i", 0.2765, 0.4894, 0.9204], ["H", "2i", 0.2914, 0.0212, 0.9215], ["H", "2i", 0.2961, 0.9784, 0.8061], ["H", "2i", 0.4049, 0.8943, 0.5705], ["O", "2i", 0.2416, 0.713, 0.4453], ["O", "2i", 0.334, 0.8963, 0.3297], ["O", "2i", 0.3832, 0.7499, 0.9816], ["N", "2i", 0.0509, 0.5412, 0.3022]]}}, "notes_on_the_results": {"notes": ["DFT reaches this structure both by itself and after a learned potential has taken the relaxation's first steps. No distortion of lower symmetry was looked for, except any that an order of spins or orbitals brings, so the crystal may be unstable against one.", "Its volume ends 10% smaller than in the measured structure from which it began. The calculation leaves out thermal and zero-point expansion.", "The strongest bonds, judged by their lengths, form separate C₇H₇ON and C₄H₄O₄ groups, and the shortest contact between those is H–N at 1.49 Å. Between atoms other than H it is O–N at 2.55 Å.", "No moments survive from a start with parallel spins.", "The band gap is direct, at the zone-boundary point k = (0, 0, 0.5). The conduction bands are as low at Γ, to within 0.01 eV. Here k is in the reciprocal axes of the conventional cell."]}, "run_times": {"relaxation_and_ground_state": ["The learned potential PET-MAD, first guess at the structure, which DFT may not use (44 atoms): 32 s on 4 vCPUs (AMD EPYC).", "r²SCAN+rVV10 single point, 2 runs (44 atoms, spin-polarised): 18 s (24 k-points) and 28 s (20 k-points) on 16 vCPUs (Intel Xeon).", "r²SCAN+rVV10 relaxation, 5 runs (44 atoms): from 10 s (24 k-points, 2 steps) to 38 s (24 k-points, 16 steps) on 16 vCPUs (Intel Xeon), summing to 1.8 min.", "r²SCAN+rVV10 single point with band energies, 2 runs (44 atoms, 24 k-points): 12 s (bands at 14 k-points) and 21 s (bands at 92 k-points) on 16 vCPUs (Intel Xeon).", "Together these used 53 vCPU-minutes."]}}